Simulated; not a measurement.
{"formula": "HgCdS2", "space_group": "Pna2_1", "property": "Bader charges", "method": {"name": "r²SCAN+rVV10, with Bader's analysis of the density", "program": "our DFT code", "known_error": "In our tests on over 100 crystals, our DFT code's and VASP's mean charges of an element differed by 0.01 e in the median, and by about 0.3 e at most, in perchlorates, where our DFT code's match a calculation with all the electrons."}, "notes": ["A Bader charge is not an oxidation state: in a salt it's usually smaller, and in an alloy it also counts how the atoms share the space.", "Our own script averages the atoms' charges, and gives any maximum of the density on a bond between two like atoms of a non-metal or metalloid to those atoms.", "The values leave out spin–orbit coupling.", "The remaining notes are on the crystal's structure and ground state.", "Without spin–orbit coupling, a narrow gap in r²SCAN+rVV10 of a compound of Sb, Te, Hg or Tl can be too wide as well as too narrow."], "values": {"mean_charges_e": {"Hg": 0.6, "Cd": 0.94, "S": -0.77}, "mean_basin_volumes_Å3": {"Hg": 25.1, "Cd": 20.5, "S": 27.8}}, "structure": {"cell": {"a": 7.2, "b": 8.304, "c": 6.777}, "sites": [["Hg", "4a", 0.0834, 0.1245, 0], ["Cd", "4a", 0.0838, 0.6245, 0.0002], ["S", "4a", 0.0821, 0.6237, 0.6261], ["S", "4a", 0.0844, 0.1269, 0.6224]], "relaxed_in": "r²SCAN+rVV10", "starting_structure": "a calculated one from the Alexandria database"}, "ground_state": {"method": "r²SCAN+rVV10", "program": "our DFT code", "energy_above_hull_meV_per_atom": 25, "magnetic_order": "none"}, "run_times": {"this_property": ["Our DFT code, r²SCAN+rVV10 single point with Bader charges (16 atoms, 96 k-points): 18 s on 16 vCPUs (AMD EPYC)."]}}